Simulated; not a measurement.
{"formula": "MgHgTe2", "space_group": "P-4m2", "property": "orbital make-up of the electronic states", "method": {"name": "r²SCAN+rVV10, with Löwdin's projections of the states", "program": "our DFT code", "known_error": "In our tests on 61 crystals, our DFT code and VASP agreed within 0.05 eV on a centre and 1 point on a share nine times in ten, but another choice of orbitals often changes a share by 10 to 60% of itself, and typically moves a centre by 0.1 eV, or by 0.3 for an early metal's d and 0.7 for a metal's p."}, "notes": ["Our DFT code projects the states on free atoms' orbitals, made orthogonal by Löwdin's method, and our own script averages over energy, so counts and shares are approximate.", "A shell's centre is the mean energy of the middle 80% of its filled states, over all its element's atoms, and its marks are the means around their 10% and 90% points. Its count includes its share of the bonds, so a formally empty shell has one too.", "Energies are from the valence-band top, and states are counted down to −17 eV. A shell may have gaps between its marks, so its centre is a mean and needn't be a level. Weight in a distant band can pull a mark far out, and the centre too.", "The shares of the highest filled and the lowest empty state are means over any states that are degenerate with them. Those within 0.3 eV can differ, since a flatter band nearby can outweigh that state.", "These states are calculated without spin–orbit coupling, which would split Hg 5d and Te 5p.", "The remaining notes are on the crystal's structure and ground state.", "Without spin–orbit coupling, a narrow gap in r²SCAN+rVV10 of a compound of Sb, Te, Hg or Tl can be too wide as well as too narrow.", "With spin–orbit coupling a gap in r²SCAN+rVV10 is usually too narrow, so it needn't be nearer the real one than the gap without."], "caution": "Some of these results are doubtful; see the notes after them.", "values": {"filled_shells": {"Hg 5d": {"electrons_per_atom": 10.0, "centre_eV": -6.54, "lower_mark_eV": -6.8, "upper_mark_eV": -5.9}, "Te 5s": {"electrons_per_atom": 1.9, "centre_eV": -10.75, "lower_mark_eV": -11.1, "upper_mark_eV": -8.2}, "Te 5p": {"electrons_per_atom": 5.1, "centre_eV": -1.9, "lower_mark_eV": -4.5, "upper_mark_eV": -0.6}}, "shares_within_0.3_eV_of_the_valence_band_top_percent": {"Te 5p": 91, "Hg 5d": 5, "the rest": 3}, "shares_within_0.3_eV_of_the_conduction_band_bottom_percent": {"Te 5p": 24, "Te 5s": 19, "Hg 5d": 1, "the rest": 57}, "shares_of_the_highest_filled_state_percent": {"Te 5p": 92, "Hg 5d": 6, "the rest": 2}, "shares_of_the_lowest_empty_state_percent": {"Te 5s": 22, "Te 5p": 16, "the rest": 61}}, "structure": {"cell": {"a": 4.606, "c": 6.416}, "sites": [["Mg", "1a", 0, 0, 0], ["Hg", "1c", 0.5, 0.5, 0.5], ["Te", "2g", 0, 0.5, 0.2432]], "relaxed_in": "r²SCAN+rVV10", "starting_structure": "a calculated one from the Open Quantum Materials Database"}, "ground_state": {"method": "r²SCAN+rVV10", "program": "our DFT code", "energy_above_hull_meV_per_atom": 15, "magnetic_order": "none"}, "notes_on_the_results": {"notes": ["At the conduction-band bottom the band is so light that few k-points lie near it, so the shares within 0.3 eV of it may be off by 10 points.", "The rest of the states lies in shells that aren't named, such as most elements' outer s, or in no orbital, as between the atoms. At the conduction-band bottom it is so large that the named shells are a poor description. Most metals' empty p shells aren't projected on, so their neighbours' counts and shares take in part of that weight."]}, "run_times": {"this_property": ["Our DFT code, r²SCAN+rVV10 single point with density of states (4 atoms, 144 k-points, 1,296-point k-mesh for the density of states): 25 s on 4 vCPUs (AMD EPYC)."]}}